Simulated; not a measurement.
{"material": "amorphous SiO₂/largely crystalline HfO₂ with an oxide layer of 75% Lu and 25% Ba", "family": "dipole layers between amorphous silica and largely crystalline hafnia", "design": {"dopant": "Lu", "codopant": "Ba", "share": 25}, "added_cations_1e14_per_cm2": {"Ba": 1.81, "Lu": 5.44}, "method": "Learned potentials made this structure. NEP89 quenched the two films, and PET-MAD relaxed them, and then, with every mass set to 25 u, melted the middle of the stack at 5000 K, held it at 3200 K for 4.5 ps, cooled it to 1400 K in 9 ps and then to 100 K, and relaxed it. r²SCAN at 500 eV (PAW, Γ point, dipole correction) then relaxed it for up to 12 steps, towards 0.12 eV/Å. Atoms tagged 0 stayed where the potentials put them, and those tagged 2 moved as one body. The undoped stacks' and crystalline oxides' values were calculated beforehand in the DFT code, with the same PAW files. A threshold shift is the vacuum step of a blank, which is the same stack with a layer of HfO₂, less this stack's.", "check_against_measurements": "This method missed its check: for six elements, differences between mean shifts were 0.32 V off, where 0.25 was allowed and predicting no change gives 0.44. That supports a large change's direction, and not its size. The other quantities are unchecked. No measured shift was compared for Ba. No measured shift was compared for Lu.", "limits": "There is no silicon channel, gate metal or fixed charge, and the layer was put at the interface by hand. The potentials have no explicit long-range electrostatics. PET-MAD's energies favour large dipoles more than r²SCAN's do, so it probably exaggerates differences between layers. The slab's free faces can set its gap. The melt's height is fixed by an assumed volume for each oxide, which the added thickness mostly repeats.", "note": "This is one small glass. Its step scatters from glass to glass by 0.6 to 1.2 V, depending on the layer, so only the mean of many is a prediction. A state's shares are as the DFT code divides it among the atoms, and another division would give other shares.", "zero_of_the_shifts": "The blank only adds HfO₂ to HfO₂, which should shift nothing, yet its vacuum step lies 0.26 ± 0.05 V from that of the stack with no layer, for an unknown cause. So the zero of these shifts is unsure by about that much, and those from the blank were mostly more negative than the measured ones.", "threshold_shift_of_all_cells_V": {"mean": -0.548, "standard_error": 0.073, "cells": 128, "mean_from_the_stack_with_no_layer": -0.284}, "r2SCAN": {"vacuum_step_hafnia_less_silica_eV": -2.369, "slab_gap_eV": 2.818, "highest_filled_state_shares": {"Si": 0.04, "O": 0.92, "Hf": 0.0, "Lu": 0.0, "Ba": 0.05}, "lowest_empty_state_shares": {"Si": 0.0, "O": 0.38, "Hf": 0.62, "Lu": 0.0, "Ba": 0.0}, "threshold_shift_V": 0.064, "largest_force_left_eV_per_angstrom": 0.094, "dopants": {"Ba": {"effective_coordination_number": 6.16, "oxygen_bond_angstrom": 2.733, "share_of_its_oxygens_on_Si": 0.73, "share_of_its_oxygens_on_Hf": 0.33}, "Lu": {"effective_coordination_number": 5.36, "oxygen_bond_angstrom": 2.204, "share_of_its_oxygens_on_Si": 0.52, "share_of_its_oxygens_on_Hf": 0.48}}, "Si_O_Si_bridges": 41, "oxygens_on_one_Si": 14, "O_O_bonds": 0}, "structure_from_the_learned_potentials": {"cell_angstrom": [10.5, 10.5, 29.0], "elements": "Si O Si Si Si O O Si O O Si O O O O O Si O Si O O O O Si O Si Si O O O O Si O O O Si Si Si O O O Si Si Si Si O Si O O O O O O Si O O Si O O O O O O O O O Si O O Si O O Hf Hf O O O O Hf O Hf O O O O O O O Hf O O O O Hf Hf O O O Hf Hf O O Hf Hf O O O Hf O O O O O O O Hf Hf O Hf O O O O O O O O Hf O Hf O Hf Hf O O Hf O Hf O Hf O Hf Hf O O O O Lu O Lu O O Lu O Lu Ba Ba Lu O O Lu O O", "tags": "0001010000011000011101010110001101000011101101101010110000110100111010112122212111221112112122221221222122112211222122111122111212112112212211111111111111111111111", "positions_angstrom": [[4.517, 4.554, 6.075], [3.075, 4.313, 6.768], [4.161, 9.939, 6.092], [7.649, 8.822, 13.361], [8.043, 7.101, 6.158], [3.98, 0.68, 10.207], [4.951, 3.144, 5.419], [3.866, 0.668, 8.573], [1.1, 3.578, 8.435], [8.564, 9.489, 8.524], [5.426, 1.963, 6.436], [0.125, 7.962, 11.599], [9.746, 3.354, 10.381], [9.339, 2.092, 8.163], [1.422, 2.11, 6.328], [8.844, 5.83, 5.561], [1.598, 0.598, 6.909], [6.487, 8.072, 14.256], [2.492, 0.529, 11.107], [8.385, 7.511, 12.764], [9.036, 8.365, 6.22], [6.628, 4.782, 11.864], [6.899, 2.22, 7.001], [8.996, 0.074, 15.625], [2.257, 0.732, 8.387], [5.485, 5.7, 11.153], [9.848, 6.864, 12.557], [7.51, 6.721, 7.655], [4.508, 1.939, 7.79], [8.569, 0.456, 6.266], [4.047, 4.913, 11.306], [2.659, 5.236, 12.095], [5.689, 4.797, 7.182], [2.618, 4.799, 13.649], [2.621, 10.382, 5.873], [6.006, 6.187, 7.954], [9.541, 4.578, 6.277], [8.461, 1.982, 6.782], [5.38, 7.051, 12.056], [5.786, 6.017, 9.58], [1.48, 4.358, 11.393], [9.264, 9.726, 7.056], [6.563, 3.697, 13.105], [9.373, 3.148, 14.464], [1.624, 3.633, 6.882], [1.11, 1.194, 10.84], [1.681, 8.271, 12.013], [5.227, 0.574, 5.621], [5.295, 4.025, 14.057], [0.638, 4.596, 6.018], [1.649, 8.751, 13.549], [5.017, 7.252, 7.233], [2.434, 6.838, 11.952], [5.039, 7.723, 13.509], [9.304, 4.631, 7.91], [4.519, 5.859, 5.084], [5.155, 7.275, 5.607], [0.322, 10.137, 7.101], [7.145, 9.843, 12.26], [3.173, 1.041, 12.522], [6.736, 7.377, 5.223], [4.2, 6.815, 14.535], [4.384, 8.617, 5.186], [4.37, 9.854, 7.732], [8.656, 9.547, 14.413], [9.636, 5.466, 11.785], [10.419, 4.056, 11.693], [8.979, 3.137, 5.76], [1.815, 1.457, 14.955], [10.008, 3.449, 8.795], [7.931, 3.857, 14.087], [10.204, 3.159, 13.045], [3.706, 2.947, 22.396], [2.029, 6.981, 19.819], [8.949, 1.536, 21.91], [3.708, 1.575, 23.87], [1.958, 4.065, 22.093], [0.009, 7.778, 20.026], [0.207, 2.95, 22.391], [7.237, 2.811, 20.236], [3.796, 9.165, 17.792], [8.554, 8.148, 18.138], [5.454, 1.536, 21.91], [3.703, 6.834, 23.841], [8.892, 2.643, 18.1], [0.998, 5.355, 19.224], [7.062, 7.996, 20.189], [1.961, 9.322, 22.082], [5.268, 6.616, 19.786], [3.785, 3.106, 16.076], [7.206, 4.395, 23.914], [9.219, 1.609, 15.056], [3.702, 4.392, 23.916], [0.209, 8.205, 22.362], [5.454, 5.543, 23.48], [8.954, 4.062, 22.099], [10.45, 10.055, 16.235], [3.712, 9.631, 23.9], [8.959, 0.28, 23.488], [0.549, 5.026, 17.201], [5.454, 4.063, 22.104], [0.208, 4.395, 23.908], [7.209, 8.201, 22.366], [4.782, 1.448, 16.552], [0.205, 6.835, 23.834], [5.452, 6.79, 21.888], [6.955, 5.454, 19.724], [8.637, 6.757, 19.682], [5.463, 9.319, 22.085], [1.958, 6.794, 21.884], [10.432, 0.215, 18.79], [3.533, 5.48, 19.631], [7.203, 1.577, 23.871], [0.21, 9.632, 23.9], [0.208, 1.576, 23.861], [2.053, 3.637, 19.69], [3.71, 8.202, 22.363], [7.203, 6.835, 23.842], [6.832, 9.453, 18.259], [3.761, 8.003, 20.27], [3.105, 0.639, 17.368], [5.34, 7.743, 18.108], [8.95, 6.791, 21.884], [7.213, 9.632, 23.905], [9.0, 5.381, 18.166], [6.372, 4.933, 16.907], [4.728, 1.085, 14.565], [1.958, 5.543, 23.472], [2.342, 9.376, 11.064], [7.203, 2.949, 22.397], [0.29, 2.807, 20.304], [5.578, 1.538, 19.838], [8.956, 5.543, 23.475], [7.457, 0.342, 19.56], [0.232, 7.067, 16.771], [5.461, 0.281, 23.489], [1.962, 1.538, 21.908], [7.382, 3.961, 18.347], [8.958, 9.32, 22.082], [1.961, 0.281, 23.486], [2.355, 5.518, 16.481], [9.163, 1.525, 19.67], [10.495, 8.832, 17.943], [1.936, 8.486, 18.472], [0.019, 6.585, 13.979], [1.497, 3.235, 17.856], [10.067, 4.05, 15.642], [1.892, 7.036, 15.032], [6.503, 2.239, 12.464], [5.366, 0.522, 12.459], [4.413, 9.17, 13.214], [5.892, 2.373, 17.988], [3.224, 2.757, 14.028], [2.895, 8.725, 16.042], [4.522, 5.059, 15.825], [9.304, 0.127, 10.487], [8.27, 6.392, 15.635], [2.91, 10.156, 14.461], [7.95, 10.43, 16.819], [3.797, 2.688, 20.194], [1.134, 1.381, 16.901], [4.992, 10.268, 19.212], [5.425, 9.968, 16.774]]}, "structure_after_r2SCAN": {"cell_angstrom": [10.5, 10.5, 29.0], "elements": "Si O Si Si Si O O Si O O Si O O O O O Si O Si O O O O Si O Si Si O O O O Si O O O Si Si Si O O O Si Si Si Si O Si O O O O O O Si O O Si O O O O O O O O O Si O O Si O O Hf Hf O O O O Hf O Hf O O O O O O O Hf O O O O Hf Hf O O O Hf Hf O O Hf Hf O O O Hf O O O O O O O Hf Hf O Hf O O O O O O O O Hf O Hf O Hf Hf O O Hf O Hf O Hf O Hf Hf O O O O Lu O Lu O O Lu O Lu Ba Ba Lu O O Lu O O", "tags": "0001010000011000011101010110001101000011101101101010110000110100111010112122212111221112112122221221222122112211222122111122111212112112212211111111111111111111111", "positions_angstrom": [[4.517, 4.554, 6.075], [3.075, 4.313, 6.768], [4.161, 9.939, 6.092], [7.595, 8.997, 13.16], [8.043, 7.101, 6.158], [3.978, 0.774, 10.194], [4.951, 3.144, 5.419], [3.866, 0.668, 8.573], [1.1, 3.578, 8.435], [8.564, 9.489, 8.524], [5.426, 1.963, 6.436], [0.073, 8.127, 11.422], [9.694, 3.42, 10.363], [9.339, 2.092, 8.163], [1.422, 2.11, 6.328], [8.844, 5.83, 5.561], [1.598, 0.598, 6.909], [6.464, 8.269, 14.107], [2.411, 0.692, 11.002], [8.31, 7.689, 12.537], [9.036, 8.365, 6.22], [6.618, 4.947, 11.848], [6.899, 2.22, 7.001], [8.987, 0.215, 15.403], [2.257, 0.732, 8.387], [5.454, 5.821, 11.129], [9.775, 7.035, 12.363], [7.51, 6.721, 7.655], [4.508, 1.939, 7.79], [8.569, 0.456, 6.266], [4.02, 5.026, 11.292], [2.607, 5.416, 11.993], [5.689, 4.797, 7.182], [2.529, 5.048, 13.57], [2.621, 10.382, 5.873], [6.006, 6.187, 7.954], [9.541, 4.578, 6.277], [8.461, 1.982, 6.782], [5.327, 7.216, 11.95], [5.762, 6.062, 9.558], [1.45, 4.499, 11.304], [9.264, 9.726, 7.056], [6.521, 3.823, 13.041], [9.336, 3.318, 14.364], [1.624, 3.633, 6.882], [1.054, 1.394, 10.723], [1.622, 8.427, 11.849], [5.227, 0.574, 5.621], [5.233, 4.154, 13.962], [0.638, 4.596, 6.018], [1.602, 8.907, 13.384], [5.017, 7.252, 7.233], [2.389, 7.003, 11.766], [5.001, 7.913, 13.39], [9.304, 4.631, 7.91], [4.519, 5.859, 5.084], [5.155, 7.275, 5.607], [0.322, 10.137, 7.101], [7.044, 10.004, 12.074], [3.07, 1.204, 12.417], [6.736, 7.377, 5.223], [4.179, 6.989, 14.408], [4.384, 8.617, 5.186], [4.37, 9.854, 7.732], [8.66, 9.736, 14.149], [9.602, 5.626, 11.605], [10.383, 4.213, 11.601], [8.979, 3.137, 5.76], [1.708, 1.663, 14.779], [10.008, 3.449, 8.795], [7.874, 3.989, 14.032], [10.181, 3.358, 12.971], [3.667, 3.128, 22.183], [1.995, 7.171, 19.608], [8.911, 1.717, 21.697], [3.67, 1.756, 23.657], [1.92, 4.246, 21.88], [-0.028, 7.966, 19.83], [0.169, 3.131, 22.178], [7.206, 3.006, 20.033], [3.743, 9.341, 17.576], [8.516, 8.32, 17.942], [5.416, 1.717, 21.697], [3.665, 7.015, 23.628], [8.852, 2.825, 17.889], [0.952, 5.536, 19.078], [7.018, 8.184, 19.99], [1.922, 9.502, 21.869], [5.237, 6.81, 19.571], [3.687, 3.285, 15.933], [7.168, 4.576, 23.701], [9.208, 1.772, 14.918], [3.664, 4.573, 23.703], [0.171, 8.386, 22.149], [5.416, 5.724, 23.266], [8.916, 4.243, 21.886], [10.435, 10.192, 16.014], [3.674, 9.812, 23.687], [8.921, 0.461, 23.274], [0.505, 5.212, 17.06], [5.416, 4.244, 21.891], [0.17, 4.576, 23.696], [7.171, 8.382, 22.153], [4.71, 1.641, 16.368], [0.167, 7.016, 23.621], [5.413, 6.971, 21.675], [6.916, 5.647, 19.525], [8.598, 6.947, 19.477], [5.425, 9.5, 21.872], [1.92, 6.975, 21.67], [10.38, 0.416, 18.549], [3.506, 5.676, 19.405], [7.165, 1.758, 23.658], [0.172, 9.813, 23.687], [0.17, 1.757, 23.648], [2.018, 3.823, 19.502], [3.672, 8.383, 22.15], [7.165, 7.016, 23.629], [6.785, 9.638, 18.035], [3.728, 8.19, 20.061], [3.017, 0.786, 17.116], [5.314, 7.938, 17.901], [8.912, 6.972, 21.671], [7.174, 9.812, 23.692], [8.972, 5.558, 17.994], [6.332, 5.132, 16.737], [4.635, 1.283, 14.402], [1.919, 5.724, 23.259], [2.26, 9.548, 10.91], [7.165, 3.129, 22.184], [0.242, 2.989, 20.104], [5.552, 1.728, 19.624], [8.918, 5.723, 23.262], [7.417, 0.539, 19.331], [0.189, 7.248, 16.588], [5.423, 0.461, 23.276], [1.924, 1.719, 21.695], [7.343, 4.149, 18.154], [8.92, 9.501, 21.87], [1.923, 0.462, 23.273], [2.317, 5.728, 16.376], [9.126, 1.714, 19.453], [10.456, 9.001, 17.733], [1.892, 8.687, 18.292], [-0.067, 6.772, 13.796], [1.452, 3.421, 17.689], [10.034, 4.224, 15.525], [1.838, 7.168, 14.839], [6.475, 2.38, 12.374], [5.277, 0.697, 12.29], [4.348, 9.35, 13.103], [5.852, 2.577, 17.787], [3.116, 2.951, 13.872], [2.855, 8.849, 15.865], [4.456, 5.237, 15.693], [9.274, 0.205, 10.435], [8.222, 6.593, 15.455], [2.807, 10.34, 14.342], [7.923, 10.543, 16.575], [3.769, 2.881, 19.993], [1.04, 1.589, 16.718], [4.945, 10.483, 18.987], [5.377, 10.168, 16.573]]}, "run_times": ["melt and quench of 2 cells with the learned potential PET-MAD, 64 runs (163 atoms): 1,997 to 6,034 s each on 4 vCPUs (AMD EPYC, Intel Xeon).", "r²SCAN relaxation, 128 runs (163 atoms): 150 to 2,032 s each on 16 vCPUs (AMD EPYC, Intel Xeon).", "HSE06 single point, 4 runs (163 atoms): 460 to 1,134 s each on 16 vCPUs (AMD EPYC, Intel Xeon)."]}